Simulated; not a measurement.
{"formula": "Co", "space_group": "P6_3/mmc", "property": "magnetic moments under pressure", "method": {"name": "r²SCAN, from cells of slightly less and more volume with the shape and atoms relaxed, at 0 K", "program": "dft", "known_error": "In our tests of r²SCAN on three strongly magnetic metals, the net moment's fall with pressure was within 12% of the measured one in two of them, but three times too small in YFe₂, and in 29 crystals whose d ln m/d ln V was 1 or more, another meta-GGA found no magnetic order in half, and typically differed by a factor of two in the rest."}, "notes": ["The remaining notes are on the crystal's structure and ground state.", "A real form can lie above another if it is made at high pressure or temperature. DFT can also misrank two forms, as r²SCAN puts rutile above anatase, and hcp Co above bcc.", "r²SCAN can give a metal moments that are too large, or that the real one lacks, and can choose the wrong order."], "caution": "Some of these results are doubtful; see the notes after them.", "structure": {"cell": {"a": 2.471, "c": 4.018}, "sites": [["Co", "2c", "1/3", "2/3", 0.25]], "relaxed_in": "r²SCAN", "starting_structure": "a measured one from the Crystallography Open Database"}, "values": {"log_moment_slope_with_log_volume": 0.51, "hydrostatic_bulk_modulus_GPa": 231}, "measured": ["The measured bulk modulus is 190 GPa, at room temperature, from the elastic constants (assessed by Steinle-Neumann et al., arXiv:cond-mat/9904431, 1999).", "Crystals usually soften as they warm, so a modulus that is measured at room temperature tends to lie below the true one at 0 K.", "Measured: bulk modulus 191.4 GPa (isothermal).", "Measured: bulk modulus 191.4 GPa (hcp).", "Measured: bulk modulus 181.5 GPa."], "ground_state": {"method": "r²SCAN", "program": "dft", "energy_above_hull_meV_per_atom": 34, "magnetic_order": "ferromagnetic"}, "notes_on_the_results": {"notes": ["With 2% less and more volume (steps of 0.02 in ln V), and the shape and atoms relaxed, in the same magnetic order, the pressure changes by +4.84 and −4.39 GPa, which is a bulk modulus of 231 GPa. Each 1% of volume changes a by 0.31% and c by 0.38%.", "The integral of the spin density's size, which is 2.06 μB per atom, changes by −1.01% when squeezed and by +1.03% when stretched, so d ln m/d ln V is 0.51. The net moment changes by −0.014 and +0.014 μB per formula unit.", "Its elastic constants didn't settle whether the structure is mechanically stable, and these results are for it with its symmetry kept.", "The remaining notes are on the crystal's structure and ground state.", "The crystal lies 34 meV per atom above another structure of this formula, one from the Materials Project in space group Im-3m."]}, "run_times": {"this_property": ["r²SCAN relaxation in a fixed cell, 5 runs (2 atoms, 12,393 k-points, spin-polarised, 1 step): 11 to 22 s each on 16 vCPUs (Intel Xeon), summing to 66 s."]}}